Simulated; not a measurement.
{"title": "The residual resistivity of amorphous WC", "composition, at.%": {"W": 50.0, "C": 50.0}, "the perfect crystal": "WC (WC type), P-6m2 (187)", "series": ["The residual resistivity of amorphous W–C", "The residual resistivity of WC (WC type) as it loses its order", "The residual resistivity of amorphous carbides"], "method": "The Kubo–Greenwood formula, summed by our own script on the levels and velocities of plane-wave PAW DFT in VASP 6.6.1, in r²SCAN, PBEsol and LDA, all on structures that PBEsol relaxed at 520 eV on 2×2×2 k-points. Each method has one self-consistent run on each cell, on 8 other inequivalent k-points, at 400 eV, with a Gaussian smearing of 0.1 eV and the PBE PAW datasets C and W. The runs have no spin, and no moments were tried. A periodic cell conducts perfectly by itself, so each one's conductivity, as a mean over directions, was summed with an added scattering rate η of 0.1 to 0.5 eV (a Lorentzian's half width), and fitted to 1/(ρ + aη) + cη. The result is the cells' mean ρ, and the extrapolation is our own. The atoms are at rest, so it leaves out phonons, as well as grain boundaries, surfaces, spin–orbit coupling and localisation beyond the cell.", "structures found by": "Three glasses of 140 atoms in a cube were quenched on the learned potential PET-MAD-XS, which has no spin, with every mass set to 40 u. Each random packing was held at 4200 K for 4 ps, cooled to 1260 K at a fixed volume, in 20 ps, and then further at zero pressure. The learned potential PET-MAD relaxed its atoms, and PBEsol then relaxed those and its volume. That is a far faster quench than any real one, and a deposited film may be less dense, differently ordered, partly crystalline or of several phases.", "our tests": "We haven't tested the size of the glass's cell, or the speed of its quench.", "lab check": "This method missed its lab check on glasses. r²SCAN (or PBEsol, for one with moments) was off by a factor of 1.5 on average, where our limit for passing is 1.35, against the measured resistivities of 14 amorphous alloys of transition metals with Si, Al or N. It was too low for 12 of them, and sevenfold too low for the richest in Si. It also put two of Ti with Si in the wrong order, among three pairs that differ only in composition. All were of two elements, only one had N, and none had Cu, Ru, Rh, Ir, B, C, O or two transition metals.", "results": {"r²SCAN": {"the residual resistivity, in µΩ·cm": 195, "the same from each cell alone, µΩ·cm": [192, 178, 216], "the same from η of 0.2 to 0.6 eV, µΩ·cm": 193, "states at the Fermi level, per eV and atom": 0.36, "the perfect crystal's states there": 0.12, "energy over the perfect crystal, eV per atom": 0.652}, "PBEsol": {"the residual resistivity, in µΩ·cm": 188, "the same from each cell alone, µΩ·cm": [185, 171, 207], "the same from η of 0.2 to 0.6 eV, µΩ·cm": 186, "states at the Fermi level, per eV and atom": 0.38, "the perfect crystal's states there": 0.15, "energy over the perfect crystal, eV per atom": 0.65}, "LDA": {"the residual resistivity, in µΩ·cm": 187, "the same from each cell alone, µΩ·cm": [184, 170, 206], "the same from η of 0.2 to 0.6 eV, µΩ·cm": 185, "states at the Fermi level, per eV and atom": 0.38, "the perfect crystal's states there": 0.16, "energy over the perfect crystal, eV per atom": 0.656}}, "the methods' range, as % of their mean": 4, "each element's rough share of the states at the Fermi level within the atoms' spheres, in r²SCAN, %": {"W": 88, "C": 12}, "the relaxed cells, in PBEsol": {"density, g/cm³": 14.4, "the perfect crystal's density, g/cm³": 15.8, "swelling over the perfect crystal with as many atoms, % by volume (unsure by 0.5 points or more)": 9.6, "shortest and typical distance from an atom of the first element to the nearest of the second, Å": {"C–C": [1.35, 2.54], "C–W": [1.94, 2.08], "W–W": [2.52, 2.76]}}, "the first cell": {"vectors, Å": [[11.69, 0.0, 0.0], [0.0, 11.69, 0.0], [0.0, 0.0, 11.69]], "atoms, Å": [["C", 1.4, 6.67, 0.87], ["C", 1.6, 5.28, 0.82], ["C", 7.71, 3.18, 5.91], ["C", 6.52, 4.02, 9.72], ["C", 2.1, 1.79, 11.0], ["C", 3.87, 2.58, 7.13], ["C", 0.98, 7.84, 1.62], ["C", 2.95, 11.65, 0.94], ["C", 9.69, 5.67, 9.98], ["C", 5.98, 2.27, 0.47], ["C", 2.57, 7.5, 4.17], ["C", 0.14, 7.64, 5.49], ["C", 5.54, 10.82, 7.97], ["C", 4.96, 5.43, 6.15], ["C", 7.53, 4.69, 0.21], ["C", 7.25, 1.54, 2.71], ["C", 9.8, 11.17, 6.52], ["C", 11.37, 6.38, 5.15], ["C", 10.11, 5.91, 4.67], ["C", 6.73, 5.08, 10.74], ["C", 5.09, 2.7, 4.41], ["C", 5.91, 4.3, 8.45], ["C", 10.95, 5.03, 7.88], ["C", 3.23, 1.14, 7.27], ["C", 4.6, 11.29, 3.83], ["C", 11.08, 2.15, 5.95], ["C", 10.24, 2.51, 4.79], ["C", 6.75, 7.15, 0.92], ["C", 7.56, 1.31, 8.13], ["C", 1.65, 10.28, 3.63], ["C", 11.16, 10.99, 1.1], ["C", 7.23, 10.82, 10.54], ["C", 4.77, 1.32, 9.72], ["C", 9.62, 5.09, 8.63], ["C", 3.79, 8.9, 1.83], ["C", 0.96, 6.61, 9.61], ["C", 7.23, 10.56, 5.34], ["C", 9.16, 8.83, 11.66], ["C", 9.22, 8.44, 5.52], ["C", 11.6, 3.76, 10.68], ["C", 1.73, 4.44, 5.76], ["C", 1.19, 10.53, 6.82], ["C", 2.78, 6.2, 4.45], ["C", 8.51, 5.55, 7.73], ["C", 10.0, 2.58, 2.01], ["C", 1.56, 2.54, 2.27], ["C", 2.37, 4.91, 4.55], ["C", 6.87, 10.23, 1.88], ["C", 10.66, 5.36, 1.54], ["C", 4.35, 6.87, 0.24], ["C", 11.18, 11.48, 9.25], ["C", 3.79, 9.47, 9.37], ["C", 5.65, 4.77, 2.84], ["C", 5.44, 7.99, 4.23], ["C", 4.03, 4.01, 11.14], ["C", 8.43, 10.89, 9.68], ["C", 9.52, 6.18, 1.83], ["C", 7.27, 8.32, 7.79], ["C", 4.38, 4.23, 2.48], ["C", 10.68, 8.57, 8.05], ["C", 0.86, 2.26, 8.32], ["C", 2.04, 1.29, 4.76], ["C", 8.45, 1.62, 11.15], ["C", 10.33, 9.2, 3.1], ["C", 2.46, 6.59, 7.01], ["C", 4.74, 6.71, 8.84], ["C", 3.88, 9.32, 6.3], ["C", 3.46, 4.03, 9.83], ["C", 2.38, 9.38, 9.85], ["C", 1.92, 5.21, 6.99], ["W", 7.88, 3.49, 7.96], ["W", 4.22, 7.28, 5.76], ["W", 10.54, 7.96, 1.33], ["W", 9.17, 1.34, 3.43], ["W", 0.2, 1.8, 10.23], ["W", 9.03, 10.25, 1.77], ["W", 1.92, 8.65, 6.16], ["W", 7.08, 3.38, 3.9], ["W", 7.11, 8.44, 5.63], ["W", 0.34, 6.81, 7.55], ["W", 0.59, 9.71, 8.73], ["W", 8.99, 1.49, 6.38], ["W", 11.04, 9.44, 6.28], ["W", 1.94, 9.85, 1.49], ["W", 7.78, 11.0, 7.34], ["W", 9.1, 10.37, 4.63], ["W", 7.03, 0.35, 0.64], ["W", 5.47, 1.14, 7.84], ["W", 4.04, 1.47, 11.6], ["W", 4.73, 10.82, 1.61], ["W", 6.72, 9.16, 0.12], ["W", 9.99, 1.09, 0.65], ["W", 1.04, 0.88, 1.0], ["W", 2.8, 7.59, 8.82], ["W", 11.51, 0.33, 7.32], ["W", 6.69, 2.01, 10.17], ["W", 5.59, 3.54, 6.23], ["W", 8.39, 5.16, 5.63], ["W", 11.26, 4.38, 5.66], ["W", 1.13, 8.23, 11.11], ["W", 3.6, 9.3, 3.78], ["W", 4.05, 1.21, 5.34], ["W", 7.51, 5.58, 2.17], ["W", 6.41, 6.21, 7.54], ["W", 3.85, 5.0, 8.01], ["W", 5.31, 10.71, 5.82], ["W", 5.24, 5.2, 0.67], ["W", 6.77, 8.25, 2.74], ["W", 0.32, 1.95, 3.78], ["W", 6.75, 11.42, 3.49], ["W", 2.81, 2.19, 9.05], ["W", 10.68, 3.01, 7.92], ["W", 9.06, 7.56, 3.64], ["W", 10.59, 10.36, 10.9], ["W", 8.13, 8.91, 9.61], ["W", 6.27, 5.99, 4.55], ["W", 2.84, 5.87, 10.9], ["W", 1.63, 2.37, 6.37], ["W", 7.94, 2.89, 1.17], ["W", 5.16, 10.95, 10.08], ["W", 2.17, 11.26, 10.68], ["W", 8.57, 6.61, 11.47], ["W", 5.22, 1.97, 2.39], ["W", 9.53, 3.53, 10.59], ["W", 0.68, 8.53, 3.64], ["W", 9.83, 4.22, 3.29], ["W", 3.04, 3.14, 3.76], ["W", 9.06, 7.51, 7.35], ["W", 2.88, 3.68, 1.18], ["W", 2.64, 0.28, 3.13], ["W", 5.99, 7.04, 10.44], ["W", 11.44, 11.11, 3.12], ["W", 10.51, 7.73, 9.88], ["W", 11.64, 3.52, 1.13], ["W", 3.87, 8.76, 11.48], ["W", 9.31, 1.04, 9.32], ["W", 3.19, 10.76, 7.71], ["W", 5.26, 8.73, 7.94], ["W", 1.16, 4.46, 8.97], ["W", 11.51, 5.71, 11.27]]}, "notes_on_the_results": {"doubts": ["Up to 34 of a cell's light atoms ended within 1.6 Å of another, and so are bonded to each other."]}, "run_times": ["melting and quenching, on the learned potential PET-MAD-XS, 3 runs (140 atoms): 570 to 1,738 s each on 4 vCPUs (AMD EPYC, Intel Xeon).", "relaxations with the learned potential PET-MAD, and not DFT, 4 runs (140 to 204 atoms): 20 to 52 s each on 4 vCPUs (AMD EPYC, Intel Xeon).", "PBEsol relaxation, in VASP, 11 runs (140 to 204 atoms): 392 to 1,794 s each on 32 vCPUs (AMD EPYC, Intel Xeon).", "r²SCAN single point with optical matrix elements, in VASP, 6 runs (140 to 204 atoms): 474 to 1,326 s each on 32 vCPUs (AMD EPYC).", "PBEsol single point with optical matrix elements, in VASP, 6 runs (140 to 204 atoms): 393 to 1,366 s each on 32 vCPUs (AMD EPYC).", "LDA single point with optical matrix elements, in VASP, 6 runs (140 to 204 atoms): 604 to 975 s each on 32 vCPUs (AMD EPYC, Intel Xeon)."]}